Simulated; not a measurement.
{"formula": "CaIrInSn", "space_group": "C2/m", "property": "band gap", "method": {"name": "HSE06, without phonons or spin–orbit coupling", "program": "dft", "known_error": "In our tests HSE06 closed several narrow gaps, of up to 0.3 eV, and an optical one of 0.75 eV. A zero can also be false where the real crystal has a lower symmetry."}, "values": {"band_gap_eV": 0.0, "band_gap_with_spin_orbit_eV": null}, "structure": {"cell": {"a": 10.689, "b": 4.369, "c": 7.664, "beta": 90.6}, "sites": [["Ca", "4i", 0.0669, 0, 0.2513], ["Ir", "4i", 0.2132, 0, 0.7388], ["In", "4i", 0.3514, 0, 0.0459], ["Sn", "4i", 0.3545, 0, 0.4464]], "relaxed_in": "r²SCAN", "starting_structure": "a calculated one from the Open Quantum Materials Database"}, "ground_state": {"method": "r²SCAN", "program": "dft", "energy_above_hull_meV_per_atom": 0, "band_gap_eV": 0.0, "band_gap_with_spin_orbit_eV": 0.0, "magnetic_order": "none"}, "notes_on_the_results": {"notes": ["HSE06 with spin–orbit coupling wasn't run, since so plain a metal would have no gap with it either."]}, "run_times": {"this_property": ["HSE06 single point with band energies (8 atoms, 72 k-points, bands at 9 k-points): 40 s on 16 vCPUs (Intel Xeon)."]}}